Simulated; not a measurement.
{"formula": "NbAuB", "space_group": "Cmcm", "property": "relaxed structure and formation energy", "method": {"name": "r²SCAN", "program": "our DFT code", "known_error": "On alloys and other crystals with few anions or none in our tests, it missed measured formation enthalpies by 0.05 eV per atom and volumes by 1.5% on average. Its competing phases and elements may have used any of our builds. Put on one zero, their energies agreed within 0.13 meV per atom in nine of ten, but about one magnetic run in fifty ended in another state."}, "notes": ["A learned potential took the relaxation's first steps, and DFT finished it. No distortion of lower symmetry was looked for, except any that an order of spins or orbitals brings, so the crystal may be unstable against one.", "The values with spin–orbit coupling rest on a further run, with no atom moved. All the others leave it out. In our tests on six compounds, our DFT code and VASP differed by 0.01 eV per atom on average in the coupling's effect on the formation energy.", "The hull is built from a list of measured and predicted phases of these elements, in the same method. Most of those were relaxed by a learned potential and then loosely by DFT, which in a few left the potential's cell as it was.", "In our tests the cohesive energies of 22 transition metals missed by 0.4 eV per atom on average, and a compound carries its elements' errors in proportion.", "The states at the Fermi level are averaged over about 0.1 eV.", "The formation energy is relative to bcc Nb, fcc Au and α-rhombohedral B.", "Our list of phases has no other structure of this formula, so none was compared."], "values": {"formation_energy_eV_per_atom": -0.501, "energy_above_hull_meV_per_atom": 66, "cohesive_energy_eV_per_atom": 5.85, "band_gap_eV": 0.0, "states_at_fermi_level_per_eV_per_atom": 0.32, "unenhanced_sommerfeld_coefficient_mJ_per_K2_per_mol_of_atoms": 0.75, "density_g_per_cm3": 12.37, "volume_Å3_per_atom": 13.45, "magnetic_order": "none", "formation_energy_with_spin_orbit_eV_per_atom": -0.513, "band_gap_with_spin_orbit_eV": 0.0, "states_at_fermi_level_with_spin_orbit_per_eV_per_atom": 0.32, "dimensions_of_bonding": 3, "is_polar": false, "nearest_neighbours_Å": {"B–B": 1.72, "Nb–B": 2.36, "Au–B": 2.74}, "neighbours": {"Nb": "6 B (2 at 2.36 and 4 at 2.43 Å), 4 Au at 2.90 Å and 6 Nb (2 at 3.01, 2 at 3.06 and 2 at 3.30 Å)", "Au": "1 B at 2.74 Å, 8 Au (4 at 2.84, 2 at 3.06 and 2 at 3.30 Å) and 4 Nb at 2.90 Å", "B": "2 B at 1.72 Å (126° apart), 6 Nb (2 at 2.36 and 4 at 2.43 Å) and 1 Au at 2.74 Å"}, "lowest_mixture_of_other_formulas": [{"formula": "NbB", "space_group": "Cmcm", "share_of_atoms": 0.667, "formation_energy_eV_per_atom": -0.851, "structure_is_from": "the Materials Project"}, {"formula": "Au", "share_of_atoms": 0.333}], "energy_above_that_mixture_meV_per_atom": 66}, "structure": {"cell": {"a": 3.299, "b": 15.983, "c": 3.061}, "sites": [["Nb", "4c", 0, 0.0811, 0.25], ["Au", "4c", 0, 0.3042, 0.25], ["B", "4c", 0, 0.4757, 0.25]], "relaxed_in": "r²SCAN", "before_relaxation": {"source": "a calculated one from the Alexandria database", "space_group": "Cmcm", "cell": {"a": 3.31, "b": 16.314, "c": 3.068}, "sites": [["Nb", "4c", 0, 0.0799, 0.25], ["Au", "4c", 0, 0.3053, 0.25], ["B", "4c", 0, 0.476, 0.25]]}}, "notes_on_the_results": {"notes": ["No lower state came from starting with parallel spins."]}, "run_times": {"relaxation_and_ground_state": ["The learned potential PET-MAD, first guess at the structure, which DFT may not use (6 atoms): 12 s on 4 vCPUs (AMD EPYC).", "Our DFT code, r²SCAN single point, 5 runs (6 atoms): from 6 s (100 k-points, spin-polarised) to 13 s (1,024 k-points) on 4 vCPUs (AMD EPYC), summing to 46 s.", "Our DFT code, r²SCAN relaxation (6 atoms, 480 k-points, 7 steps): 17 s on 4 vCPUs (AMD EPYC).", "Our DFT code, r²SCAN relaxation (6 atoms, 1,024 k-points, 5 steps): 11 s on 16 vCPUs (AMD EPYC).", "Our DFT code, r²SCAN single point with band energies (6 atoms, 560 k-points, bands at 429 k-points): 7 s on 16 vCPUs (AMD EPYC).", "Our DFT code, r²SCAN single point with density of states (6 atoms, 270 k-points, 2,160-point k-mesh for the density of states): 13 s on 4 vCPUs (AMD EPYC).", "Our DFT code, r²SCAN+SOC single point with density of states (6 atoms, 270 k-points, 2,160-point k-mesh for the density of states): 20 s on 16 vCPUs (AMD EPYC).", "Together these used 16 vCPU-minutes."]}}